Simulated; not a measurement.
{"formula": "Sc6Pd5Bi", "space_group": "Immm", "property": "Bader charges", "method": {"name": "r²SCAN, with Bader's analysis of the density", "program": "our DFT code", "known_error": "In our tests on over 100 crystals, our DFT code's and VASP's mean charges of an element differed by 0.01 e in the median, and by about 0.3 e at most, in perchlorates, where our DFT code's match a calculation with all the electrons."}, "notes": ["Sites are numbered by element in the order of the structure's list, and are given only where an element's atoms differ by 0.05 e or more.", "A Bader charge is not an oxidation state: in a salt it's usually smaller, and in an alloy it also counts how the atoms share the space.", "Our own script averages the atoms' charges, and gives any maximum of the density on a bond between two like atoms of a non-metal or metalloid to those atoms.", "Electrons between the atoms, as in an electride, count as an atom's unless the density has a maximum there.", "The values leave out spin–orbit coupling."], "values": {"mean_charges_e": {"Sc": 1.57, "Pd": -1.63, "Bi": -1.28}, "charges_of_unlike_sites_e": {"Pd1": -1.58, "Pd2": -1.69, "Pd3": -1.59}, "mean_basin_volumes_Å3": {"Sc": 11.3, "Pd": 25.8, "Bi": 31.1}}, "structure": {"cell": {"a": 4.732, "b": 6.757, "c": 14.27}, "sites": [["Sc", "4g", 0, 0.2309, 0], ["Sc", "8l", 0, 0.2594, 0.3257], ["Pd", "2b", 0, 0.5, 0.5], ["Pd", "4i", 0, 0, 0.1632], ["Pd", "4j", 0.5, 0, 0.3314], ["Bi", "2c", 0.5, 0.5, 0]], "relaxed_in": "r²SCAN", "starting_structure": "a calculated one from the Alexandria database"}, "ground_state": {"method": "r²SCAN", "program": "our DFT code", "energy_above_hull_meV_per_atom": 76, "magnetic_order": "none"}, "run_times": {"this_property": ["Our DFT code, r²SCAN single point with Bader charges (12 atoms, 432 k-points): 26 s on 16 vCPUs (Intel Xeon)."]}}